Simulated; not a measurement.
{"formula": "ErAs", "space_group": "Fm-3m", "property": "relaxed structure and formation energy", "method": {"name": "r²SCAN", "program": "our DFT code", "known_error": "On compounds of trivalent lanthanides with 4f in the core in our tests, it missed measured volumes by 1.5% and five formation enthalpies by 0.1 eV per atom on average. Its competing phases and elements may have used any of our builds. Put on one zero, their energies agreed within 0.13 meV per atom in nine of ten, but about one magnetic run in fifty ended in another state."}, "notes": ["A learned potential took the relaxation's first steps, and DFT finished it. No distortion of lower symmetry was looked for, except any that an order of spins or orbitals brings, so the crystal may be unstable against one.", "The hull is built from a list of measured and predicted phases of these elements, in the same method. Most of those were relaxed by a learned potential and then loosely by DFT, which in a few left the potential's cell as it was.", "The states at the Fermi level are averaged over about 0.1 eV.", "Our list of phases has no other structure of this formula, so none was compared.", "Er is calculated as trivalent, with its 4f electrons held in the core, so their moment and levels are left out. Its PAW file is pslibrary's, regenerated with an added f projector that was set by agreement with VASP."], "structure": {"cell": {"a": 5.746}, "sites": [["Er", "4a", 0, 0, 0], ["As", "4b", 0.5, 0.5, 0.5]], "relaxed_in": "r²SCAN", "before_relaxation": {"source": "a measured one from the Crystallography Open Database", "space_group": "Fm-3m", "cell": {"a": 5.732}, "sites": [["Er", "4a", 0, 0, 0], ["As", "4b", 0.5, 0.5, 0.5]]}}, "values": {"formation_energy_eV_per_atom": -1.788, "energy_above_hull_meV_per_atom": 0, "band_gap_eV": 0.0, "states_at_fermi_level_per_eV_per_atom": 0.08, "unenhanced_sommerfeld_coefficient_mJ_per_K2_per_mol_of_atoms": 0.19, "density_g_per_cm3": 8.48, "volume_Å3_per_atom": 23.72, "magnetic_order_without_4f_moments": "none", "dimensions_of_bonding": 3, "is_polar": false, "nearest_neighbours_Å": {"Er–As": 2.87}, "neighbours": {"Er": "6 As at 2.87 Å [ErAs₆ octahedron]", "As": "6 Er at 2.87 Å"}, "lowest_mixture_of_other_formulas": [{"formula": "Er4As3", "space_group": "I-43d", "share_of_atoms": 0.7, "formation_energy_eV_per_atom": -1.41, "structure_is_by_analogy": true}, {"formula": "ErAs2", "space_group": "P2_1/c", "share_of_atoms": 0.3, "formation_energy_eV_per_atom": -1.101, "structure_is_by_analogy": true}], "energy_above_that_mixture_meV_per_atom": -471}, "measured": ["Measured at an unlisted temperature: a = 5.732 Å (Wyckoff, Crystal Structures, volume 1, 1963; COD 9008627). The relaxed volume is 0.7% larger.", "The measured magnetic order is antiferromagnetic, by magnetoresistance, on a film (quoted by Mao et al., arXiv:cond-mat/9909332, 1999). The calculation holds the 4f electrons of Er in the core, and so leaves out their moments.", "A real order can be non-collinear, or repeat over a longer distance than any of the few arrangements that are calculated.", "Measured: formation enthalpy -75.6 kcal/mol, or -1.64 eV/atom (NaCl structure).", "Measured: formation enthalpy -1.64 eV/atom (NaCl structure).", "Measured: formation enthalpy -75.6 kcal/mol (NaCl structure).", "Measured: volume 23.54 Å³/atom (diffraction)."], "notes_on_the_results": {"notes": ["Through its 6 As, Er shares edges with 12 Er, and corners with 6 Er (Er–As–Er 180°).", "The formation energy is relative to hcp Er (with weak ferromagnetic 5d moments in r²SCAN; another order or stacking of that metal may lie slightly lower) and black As (not its usual form).", "The relaxed crystal is itself among the listed phases, one from the Materials Project, and the Materials Project or the COD lists a sample in its space group.", "Formation energies here have false steps from one lanthanide to the next. The energy above the hull mostly cancels these steps. These calculations overstate the lanthanides' contraction.", "No lower state came from starting with parallel spins.", "Its electrons could fill whole bands, but these overlap the next by at least 0.72 eV.", "In r²SCAN the crystal came out without moments, but a metal with much Er can have a lower state with weak 5d moments, as the element has. Its formation energy, and any height above the hull, would then be slightly too high."]}, "run_times": {"relaxation_and_ground_state": ["Our DFT code, r²SCAN single point, 4 runs (2 atoms): from 3 s to 5 s (both of those: 11×11×11 k-mesh, spin-polarised, light settings) on 4 vCPUs (AMD EPYC), summing to 18 s.", "Our DFT code, r²SCAN relaxation, 2 runs (2 atoms): 9 s (12×12×12 k-mesh, 8 steps) and 11 s (16×16×16 k-mesh, 6 steps) on 4 vCPUs (AMD EPYC).", "Our DFT code, r²SCAN single point with band energies (2 atoms, 1,024 k-points, bands at 145 k-points): 5 s on 4 vCPUs (AMD EPYC).", "Together these used 2.9 vCPU-minutes."]}}